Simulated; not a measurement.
{"formula": "MgGeTeO6", "space_group": "P-31c", "property": "point defect", "of": {"defect": "Sb on Ge's site"}, "method": {"name": "HSE06 supercell at one k-point, with the atoms held where r²SCAN left them after a search in PBEsol, and corrected for its size", "program": "VASP 6.6.1, with our DFT code for the band gap and the permittivities, and pydefect 0.10.1 for the correction"}, "notes": ["Charges from +1 to −1 were calculated, in a supercell of 72 atoms whose images lie 9.9 Å apart. There, at one mean-value k-point, away from Γ, VASP relaxed eleven defect structures with PBEsol, and then, with r²SCAN, the best at each charge that the defect held. A relaxation stops, often at its first step in the second functional, once it is predicted to gain under 4 meV more in the first or 8 meV in the second, and that gain is counted. One that runs out of steps may have up to 50 meV left. The size correction (after Kumagai and Oba) uses a static permittivity of 7.8 to 10.6 by axis.", "Only the nearest neighbours are listed, so longer bonds may be left out.", "The remaining notes are on the crystal's structure and ground state.", "The gap in r²SCAN is typically 20 to 30% too narrow, by our tests."], "caution": "Some of these results are doubtful; see the notes after them.", "structure": {"cell": {"a": 4.969, "c": 9.096}, "sites": [["Mg", "2b", 0, 0, 0], ["Ge", "2c", "1/3", "2/3", 0.25], ["Te", "2d", "2/3", "1/3", 0.25], ["O", "12i", 0.0045, 0.359, 0.1354]], "relaxed_in": "r²SCAN", "starting_structure": "a calculated one from the Alexandria database"}, "values": {"host_band_gap_eV": 4.73, "stable_charges": [1, 0], "further_charges_may_be_stable": true, "transition_levels": [{"charges": "+1/0", "above_valence_band_eV": null, "below_conduction_band_eV": null}]}, "ground_state": {"method": "r²SCAN", "program": "our DFT code", "energy_above_hull_meV_per_atom": 0, "magnetic_order": "none"}, "notes_on_the_results": {"notes": ["VASP then ran HSE06 on two of the defect's structures and on the perfect cell, with the atoms held. Those are the states that were stable in r²SCAN or might become so, and the hybrid hasn't tested any other charge. The valence-band top is the perfect cell's highest level, moved by r²SCAN's step from its k-point to the true top, and the gap of 4.7 eV is HSE06's by our DFT code. These values leave out spin–orbit coupling, which hardly changes the ground state's gap.", "As the Fermi level rises through the gap, the defect's charge goes from +1 to 0. (+1/0) isn't settled: at a charge of 0, the study in r²SCAN, with self-interaction taken out, traps its electron, and the hybrid binds it less than that study does, and by under 0.6 eV if at all, on a structure from that study. It isn't known whether the defect can turn negative.", "Counting from the valence-band top, the study from r²SCAN's energies, in the same gap, has (+1/0) at 3.78 eV. That study's energy at a charge of 0 isn't plain r²SCAN's, whose self-interaction tends to spread a carrier. The trapped electron's energy is taken from its orbital, as calculated in the same structure without that carrier. Not all of that study's levels are settled.", "At a charge of +1, it has 6 O at 1.98 Å, where Ge had 6 O at 1.90 Å.", "With self-interaction taken out, the study in r²SCAN traps an electron 0.95 eV from the conduction-band bottom, at a charge of 0. Methods can differ by half an eV or more on such a carrier, even on one structure.", "These further numbers aren't settled. A state at a charge of 0 isn't counted, since a carrier is bound less than in r²SCAN with its self-interaction taken out. If it is counted, then by HSE06's own states, at +1 and 0, (+1/0) lies 0.26 eV below the conduction-band bottom.", "No starting structure put a second electron into the first one's distortion, so a state with two may lie lower than any here, which would deepen its level or add one.", "HSE06 often makes so wide a gap too narrow, by a few tenths of an eV or, in the widest, by over 2 eV, so levels may lie further from one edge or both than is given, and one just inside the true gap may be missed."], "on_the_method": {"known_error": "Twenty donors' levels were 0.13 eV from measured ones on average, but the eight deeper than 0.1 eV were 0.3 off and the worst 1.2."}}, "run_times": {"this_property": ["Our DFT code, r²SCAN single point (18 atoms, 75 k-points): 8 s on 4 vCPUs (Intel Xeon Platinum 8488C).", "Our DFT code, HSE06 single point with band energies (18 atoms, 32 k-points, bands at 3 k-points): 45 s on 16 vCPUs (Intel Xeon Platinum 8488C).", "Our DFT code, r²SCAN single point with band energies (18 atoms, 144 k-points, bands at 4 k-points): 15 s on 4 vCPUs (Intel Xeon 6975P-C).", "Our DFT code, r²SCAN DFPT Γ-point phonons, permittivity and Born charges with their ground state (18 atoms, 75 k-points, further k-points of its own for the field's response): 29 s on 16 vCPUs (AMD EPYC).", "pydefect, finite-size charge corrections, 15 runs: 2 to 3 s each on 4 vCPUs, summing to 31 s.", "Its runs, timed or not, include those on the perfect crystal, and the semilocal search for the defect's structures."]}}